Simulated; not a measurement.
{"formula": "C7H4Ag3O5P", "space_group": "P2_1/c", "property": "orbital make-up of the electronic states", "method": {"name": "r²SCAN+rVV10, with Löwdin's projections of the states", "program": "our DFT code", "known_error": "In our tests on 61 crystals, our DFT code and VASP agreed within 0.05 eV on a centre and 1 point on a share nine times in ten, but another choice of orbitals often changes a share by 10 to 60% of itself, and typically moves a centre by 0.1 eV, or by 0.3 for an early metal's d and 0.7 for a metal's p."}, "notes": ["Our DFT code projects the states on free atoms' orbitals, made orthogonal by Löwdin's method, and our own script averages over energy, so counts and shares are approximate.", "A shell's centre is the mean energy of the middle 80% of its filled states, over all its element's atoms, and its marks are the means around their 10% and 90% points. Its count includes its share of the bonds, so a formally empty shell has one too.", "What a shell has below the lowest energy that is counted, as in the 2s bands of N, O and F, is left out, so its count can be short.", "Energies are from the valence-band top, and states are counted down to −12 eV. A shell may have gaps between its marks, so its centre is a mean and needn't be a level. Weight in a distant band can pull a mark far out, and the centre too.", "The shares of the highest filled and the lowest empty state are means over any states that are degenerate with them. Those within 0.3 eV can differ, since a flatter band nearby can outweigh that state.", "The remaining notes are on the crystal's structure and ground state.", "r²SCAN+rVV10 puts Cu's and Ag's filled d levels too high, so such a compound's gap is typically 0.6 to 1.1 eV too narrow, and can close."], "caution": "Some of these results are doubtful; see the notes after them.", "structure": {"cell": {"a": 7.044, "b": 5.417, "c": 22.928, "beta": 93.61}, "sites": [["Ag", "4e", 0.0529, 0.18, 0.448], ["Ag", "4e", 0.2373, 0.6601, 0.432], ["Ag", "4e", 0.4448, 0.1996, 0.4541], ["H", "4e", 0.1148, 0.6716, 0.7678], ["H", "4e", 0.122, 0.7032, 0.6603], ["H", "4e", 0.3912, 0.5301, 0.264], ["H", "4e", 0.3893, 0.5086, 0.1558], ["C", "4e", 0.1744, -0.0241, 0.2429], ["C", "4e", 0.1769, -0.0392, 0.1826], ["C", "4e", 0.2501, 0.3025, 0.8367], ["C", "4e", 0.2517, 0.1815, 0.2721], ["C", "4e", 0.2534, 0.1523, 0.1507], ["C", "4e", 0.3301, 0.1275, 0.7406], ["C", "4e", 0.3296, 0.1412, 0.6802], ["P", "4e", 0.254, 0.132, 0.0722], ["O", "4e", 0.0705, 0.241, 0.5466], ["O", "4e", 0.1527, 0.0397, 0.3628], ["O", "4e", 0.2523, 0.64, 0.5543], ["O", "4e", 0.3462, 0.1318, 0.8623], ["O", "4e", 0.4325, 0.2303, 0.5543]], "relaxed_in": "r²SCAN+rVV10", "starting_structure": "a measured one from the Crystallography Open Database"}, "values": {"filled_shells": {"Ag 4d": {"electrons_per_atom": 9.9, "centre_eV": -2.05, "lower_mark_eV": -3.8, "upper_mark_eV": -0.7}, "H 1s": {"electrons_per_atom": 0.7, "centre_eV": -5.89, "lower_mark_eV": -9.9, "upper_mark_eV": -3.0}, "C 2p": {"electrons_per_atom": 2.7, "centre_eV": -4.95, "lower_mark_eV": -9.9, "upper_mark_eV": -1.3}, "P 3p": {"electrons_per_atom": 1.3, "centre_eV": -6.06, "lower_mark_eV": -9.2, "upper_mark_eV": -2.7}, "O 2p": {"electrons_per_atom": 4.9, "centre_eV": -3.87, "lower_mark_eV": -7.2, "upper_mark_eV": -0.8}}, "shares_within_0.3_eV_of_the_valence_band_top_percent": {"Ag 4d": 53, "O 2p": 39, "C 2p": 5, "the rest": 3}, "shares_within_0.3_eV_of_the_conduction_band_bottom_percent": {"O 2p": 19, "Ag 4d": 9, "C 2p": 4, "H 1s": 1, "the rest": 66}, "shares_of_the_highest_filled_state_percent": {"Ag 4d": 52, "O 2p": 41, "C 2p": 4, "P 3p": 1, "the rest": 2}, "shares_of_the_lowest_empty_state_percent": {"O 2p": 19, "Ag 4d": 10, "C 2p": 4, "H 1s": 1, "the rest": 66}}, "ground_state": {"method": "r²SCAN+rVV10", "program": "our DFT code", "energy_above_hull_meV_per_atom": 256, "magnetic_order": "none"}, "notes_on_the_results": {"notes": ["The rest of the states lies in shells that aren't named, such as most elements' outer s, or in no orbital, as between the atoms. At the conduction-band bottom it is so large that the named shells are a poor description. Most metals' empty p shells aren't projected on, so their neighbours' counts and shares take in part of that weight.", "The remaining notes are on the crystal's structure and ground state.", "Its cell's b ends 6% shorter than in the measured structure from which it began, which is beyond the usual error."]}, "run_times": {"this_property": ["Our DFT code, r²SCAN+rVV10 single point with density of states (80 atoms, 60 k-points, 240-point k-mesh for the density of states): 9.7 min on 16 vCPUs (Intel Xeon)."]}}